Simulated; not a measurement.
{"formula": "Ba3MnSb2O6", "space_group": "P-3m1", "property": "band gap", "method": {"name": "HSE06, without phonons or spin–orbit coupling", "program": "dft", "known_error": "In our tests HSE06 left no gap in two magnets that are measured to have one of about 1 eV or more."}, "notes": ["The calculation keeps the crystal's symmetry, so it could miss a gap that needs orbitals or charges to order, or atoms to pair.", "The remaining notes are on the crystal's structure and ground state.", "A non-collinear magnetic order, of which none was calculated, may be lower.", "r²SCAN+U can choose the wrong magnetic order, or give one to a crystal that really has none."], "caution": "The crystal's structure or ground state is in some doubt; see the notes after the results.", "structure": {"cell": {"a": 5.887, "c": 7.021}, "sites": [["Ba", "1a", 0, 0, 0], ["Ba", "2d", "1/3", "2/3", 0.3586], ["Mn", "1b", 0, 0, 0.5], ["Sb", "2d", "1/3", "2/3", 0.8509], ["O", "6i", 0.1723, 0.8277, 0.6834]], "relaxed_in": "r²SCAN+U (U = 1.7 eV on Mn)", "starting_structure": "a calculated one from the Alexandria database"}, "values": {"band_gap_eV": 0.0, "sizes_of_the_largest_moments_within_atomic_spheres_μB": {"Mn": 4.21}}, "ground_state": {"method": "r²SCAN+U", "program": "dft", "energy_above_hull_meV_per_atom": 106, "band_gap_eV": 0.0, "band_gap_with_spin_orbit_eV": 0.0, "magnetic_order": "antiferromagnetic", "kind_of_order_is_decided_in_this_method": false}, "notes_on_the_results": {"notes": ["The remaining notes are on the crystal's structure and ground state.", "The magnetic order is undecided, since the lowest states are too close to rank with confidence.", "In its magnetic order, a distortion shifts atoms by up to 0.01 Å, which is averaged out in the structure that is given.", "The crystal comes out as a metal with its U, which suits insulators: a U favours moments, and an order of charges or orbitals that would open a gap can be missed."]}, "run_times": {"this_property": ["HSE06 single point with band energies, 2 runs (24 atoms, 45 k-points, bands at 11 k-points, spin-polarised): 12 to 13 min each on 32 vCPUs (AMD EPYC).", "PBEsol+U single point, 2 runs (24 atoms, 9 k-points, spin-polarised): 13 to 14 s each on 4 vCPUs (AMD EPYC).", "PBEsol+U search for the lowest filling of the orbitals (24 atoms, 9 k-points, spin-polarised, light settings): 20 s on 4 vCPUs (AMD EPYC).", "Together these used 13 vCPU-hours."]}}